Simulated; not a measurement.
{"formula": "NaZnPO4", "space_group": "P2_1/c", "property": "point defect", "of": {"defect": "Zn vacancy"}, "method": {"name": "HSE06 supercell at one k-point, with the atoms held where r²SCAN left them after a search in PBEsol, and corrected for its size", "program": "VASP 6.6.1, with our DFT code for the band gap and the permittivities, and pydefect 0.10.1 for the correction", "known_error": "This sort of defect wasn't checked systematically, but donors' levels deeper than 0.1 eV were 0.3 eV from measured ones on average, and anion vacancies' 0.5 eV; it binds localised holes less deeply than our study in r²SCAN, by up to 2 eV in the widest gaps."}, "notes": ["Charges from +4 to −2 were calculated, in a supercell of 112 atoms whose images lie 12.4 Å apart. There, at one mean-value k-point, away from Γ, VASP relaxed 54 defect structures with PBEsol, and then, with r²SCAN, the best at each charge that the defect held. A relaxation stops, often at its first step in the second functional, once it is predicted to gain under 4 meV more in the first or 8 meV in the second, and that gain is counted. One that runs out of steps may have up to 50 meV left. The size correction (after Kumagai and Oba) uses a static permittivity of 4.7 to 5.8 by axis.", "At a charge of 0 or above, the vacancy's holes can bond the anions around it in many ways. So further starting structures brought those anions together, or moved one towards the empty site. The most promising new structures, if any, were also relaxed in r²SCAN, and count where it finds them clearly lower. A still lower one isn't ruled out.", "The remaining notes are on the crystal's structure and ground state.", "The gap in r²SCAN is typically 20 to 30% too narrow, by our tests."], "caution": "Some of these results are doubtful; see the notes after them.", "values": {"host_band_gap_eV": 5.87, "stable_charges": null, "transition_levels": [{"charges": "+2/-1", "above_valence_band_eV": null, "below_conduction_band_eV": null}, {"charges": "-1/-2", "above_valence_band_eV": 1.5, "below_conduction_band_eV": 4.37}]}, "structure": {"cell": {"a": 5.201, "b": 9.957, "c": 8.991, "beta": 124.95}, "sites": [["Na", "4e", 0.2007, 0.1164, 0.4841], ["Zn", "4e", 0.3019, 0.6699, 0.5068], ["P", "4e", 0.4202, 0.0983, 0.2195], ["O", "4e", 0.1126, 0.1265, 0.202], ["O", "4e", 0.3055, 0.6441, 0.087], ["O", "4e", 0.4164, 0.1745, 0.0701], ["O", "4e", 0.4724, 0.553, 0.714]], "relaxed_in": "r²SCAN", "starting_structure": "a calculated one from the Materials Project"}, "ground_state": {"method": "r²SCAN", "program": "our DFT code", "energy_above_hull_meV_per_atom": 0, "magnetic_order": "none"}, "notes_on_the_results": {"notes": ["VASP then ran HSE06 on three of the defect's structures and on the perfect cell, with the atoms held. Those are the states that were stable in r²SCAN or might become so, and the hybrid hasn't tested any other charge. The valence-band top is the perfect cell's highest level, moved by r²SCAN's step from its k-point to the true top, and the gap of 5.9 eV is HSE06's by our DFT code.", "As the Fermi level rises through the gap, the defect's charge seems to go from +2 to −1, then −2. (+2/−1) isn't settled: at a charge of +1, its electron might trap itself in so polar a crystal, and no distortion that would trap it was calculated. The charge of +2 may not be stable at all, since the state at a charge of 0 may lie lower. The charge of −1 may not be stable at all, since the state at a charge of +1 may lie lower. (−1/−2) lies 1.50 eV above the valence-band top and 4.37 eV below the conduction-band bottom.", "Counting from the valence-band top, the study from r²SCAN's energies, in the same gap, has (+2/−1) unsettled at 0.44 eV; (−1/−2) at 2.64 eV. That study's energy at a charge of −1 isn't plain r²SCAN's, whose self-interaction tends to spread a carrier. The trapped hole's energy is taken from its orbital, as calculated in the same structure without that carrier. Not all of that study's levels are settled.", "At a charge of −2, one Na atom nearby moves 3.1 Å, into the empty site, and then has 4 O at 2.17 to 2.29 Å. At a charge of −1, with one unpaired electron and 89% of the atoms' spin on two O, one Na atom nearby moves 3.2 Å, into the empty site, and then has 4 O at 2.14 to 2.26 Å. At a charge of +2, one O atom nearby moves 2.6 Å, into the empty site, and then has 1 O at 1.42 Å.", "At a charge of +2, HSE06 leaves a force of 1.6 eV/Å, net of any in the perfect cell, on an atom, so that state might gain up to some tenths of an eV by relaxing. With self-interaction taken out, the study in r²SCAN traps a hole 2.64 eV from the valence-band top, at a charge of −1. Methods can differ by half an eV or more on such a carrier, even on one structure.", "These further numbers aren't settled. By HSE06's own states, at +2, −1 and −2, (+2/−1) lies 0.75 eV above the valence-band top.", "At a charge of −2 and −1 it has in effect become Na on Zn's site beside a vacancy of Na. No barrier to that change was calculated, so a plain vacancy may persist, with other levels. Only the nearest neighbours are listed, so longer bonds may be left out.", "The study in r²SCAN has these doubts, which the hybrid hasn't tested. With the Fermi level at the conduction-band bottom, Na on Zn's site and a distant vacancy of Na together cost 0.6 eV less, so there this vacancy may turn into such a pair.", "HSE06 often makes so wide a gap too narrow, by a few tenths of an eV or, in the widest, by over 2 eV, so levels may lie further from one edge or both than is given, and one just inside the true gap may be missed.", "Another form of this crystal is 1 meV per atom lower, so this one may be unstable to a distortion that this supercell can't hold."]}, "run_times": {"this_property": ["Our DFT code, r²SCAN single point (28 atoms, 24 k-points): 13 s on 4 vCPUs (AMD EPYC).", "Our DFT code, HSE06 single point with band energies (28 atoms, 12 k-points, bands at 2 k-points): 97 s on 16 vCPUs (AMD EPYC).", "Our DFT code, r²SCAN single point with band energies (28 atoms, 72 k-points, bands at 4 k-points): 10 s on 16 vCPUs (AMD EPYC).", "Our DFT code, r²SCAN DFPT Γ-point phonons, permittivity and Born charges with their ground state (28 atoms, 24 k-points, further k-points of its own for the field's response): 45 s on 16 vCPUs (AMD EPYC).", "pydefect, finite-size charge corrections, 57 runs: 2 to 5 s each on 4 vCPUs, summing to 2.5 min.", "Its runs, timed or not, include those on the perfect crystal, and the semilocal search for the defect's structures."]}}